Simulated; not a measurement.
{"formula": "RbKGa3", "space_group": "I4/mmm", "property": "refractive index and optical absorption", "method": {"name": "r²SCAN by independent particles, moved to HSE06's gap, without excitons, local fields, phonons or spin–orbit coupling", "program": "dft", "known_error": "In our tests on 54 crystals with direct gaps over 1.2 eV, it missed the refractive index measured below the gap by 3% on average, while Abbe numbers were about a quarter too high, and absorption near the edge was often only half the measured."}, "notes": ["Coordinates of k are in the reciprocal axes of the conventional cell."], "caution": "The crystal's structure or ground state is in some doubt; see the notes after the results.", "values": {"refractive_index_at_long_wavelengths": 3.88, "electronic_permittivity": 15.0, "refractive_index_at_589_nm": 5.07, "refractive_index_at_589_nm_by_polarisation": {"across c": 5.54, "along c": 4.17}, "birefringence_at_long_wavelengths": 0.41, "birefringence_at_589_nm": 1.369, "abbe_number": null, "onset_of_direct_absorption_at_1_per_μm_eV": 0.96, "onset_above_band_gap_eV": 0.37, "onset_of_direct_absorption_at_10_per_μm_eV": 1.37, "direct_absorption_at_589_nm_per_μm": 54, "efficiency_of_an_ideal_solar_cell_0.5_μm_thick_by_direct_absorption_percent": 14.4}, "structure": {"cell": {"a": 6.142, "c": 15.095}, "sites": [["Rb", "4d", 0, 0.5, 0.25], ["K", "4e", 0, 0, 0.3926], ["Ga", "4e", 0, 0, 0.1344], ["Ga", "8i", 0.294, 0, 0]], "relaxed_in": "r²SCAN", "starting_structure": "a calculated one from the Open Quantum Materials Database"}, "ground_state": {"method": "r²SCAN", "program": "dft", "energy_above_hull_meV_per_atom": 6, "magnetic_order": "none"}, "notes_on_the_results": {"notes": ["Every transition is moved up by 0.23 eV, which makes the least direct gap 0.72 eV, as in HSE06. The band gap in HSE06 is 0.59 eV, and without phonons nothing is absorbed between the two.", "The transition across r²SCAN's least direct gap, at a point near k = (0.53, 0.47, 0), is forbidden or nearly so: its Kane energy 2|p|²/m is under 0.01 eV. The first transition at that point whose mean Kane energy is 1 eV or more lies 0.54 eV higher.", "Some polarisation reaches 1 per μm at 0.91 eV, and at 1.22 eV all of them do, a spread of 0.31 eV. By axis, it is first reached at 1.22 eV across c and 0.91 eV along c.", "Up to 8 eV, the mean ε₂, smoothed by 0.1 eV, has a peak of 30 at 2.3 eV.", "Light of 589 nm lies above the direct gap, so the index there is the real part of a complex one, which we haven't tested and which can change fast with the wavelength. The mean index doesn't rise from 656 nm to 486, where it is 5.28 and 3.27, so it has no Abbe number.", "Sunlight (AM1.5G) offers 62.6 mA/cm² above the band gap of 0.59 eV, of which a film 500 nm thick on a mirror, with no reflection at its front, absorbs 49.1 by direct transitions. With only the radiative loss of a perfect absorber with that gap, a film's efficiency would be 14.4%.", "The onsets share the error of HSE06's gap. In our tests on 27 semiconductors to which it gave under 1 eV, HSE06 missed the measured gap by 0.2 eV on average.", "The remaining notes are on the crystal's structure and ground state.", "In r²SCAN, a gap as narrow as this crystal's is often half the real one, or less."]}, "run_times": {"this_property": ["HSE06 single point with band energies (10 atoms, 75 k-points, bands at 7 k-points): 27 s on 16 vCPUs (Intel Xeon).", "r²SCAN single point with independent-particle optics (10 atoms, 147 k-points, 108 bands, k·p interpolation between the k-points): 89 s on 4 vCPUs (Intel Xeon).", "r²SCAN single point with independent-particle optics (10 atoms, 147 k-points, 1 k-point for the optics, 14 empty bands): 28 s on 4 vCPUs (Intel Xeon).", "Together these used 15 vCPU-minutes."]}}